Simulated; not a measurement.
{"formula": "TbPS4", "space_group": "I4_1/acd", "property": "orbital make-up of the electronic states", "method": {"name": "r²SCAN, with Löwdin's projections of the states", "program": "our DFT code", "known_error": "In our tests on 61 crystals, our DFT code and VASP agreed within 0.05 eV on a centre and 1 point on a share nine times in ten, but another choice of orbitals often changes a share by 10 to 60% of itself, and typically moves a centre by 0.1 eV, or by 0.3 for an early metal's d and 0.7 for a metal's p."}, "notes": ["Our DFT code projects the states on free atoms' orbitals, made orthogonal by Löwdin's method, and our own script averages over energy, so counts and shares are approximate.", "A shell's centre is the mean energy of the middle 80% of its filled states, over all its element's atoms, and its marks are the means around their 10% and 90% points. Its count includes its share of the bonds, so a formally empty shell has one too.", "Energies are from the valence-band top, and states are counted down to −17 eV. A shell may have gaps between its marks, so its centre is a mean and needn't be a level. Weight in a distant band can pull a mark far out, and the centre too.", "The shares of the highest filled and the lowest empty state are means over any states that are degenerate with them. Those within 0.3 eV can differ, since a flatter band nearby can outweigh that state.", "The rest of the states lies in shells that aren't named, such as most elements' outer s, or in no orbital, as between the atoms. Most metals' empty p shells aren't projected on, so their neighbours' counts and shares take in part of that weight.", "The d shell of Tb is wide enough to take in part of the neighbours' states, so its weight in the filled states can be too high.", "The remaining notes are on the crystal's structure and ground state.", "Tb is calculated as trivalent, with its 4f electrons held in the core, so their moment and levels are left out. Its PAW file is pslibrary's, regenerated with an added f projector that was set by agreement with VASP.", "The gap in r²SCAN is usually too narrow, but the 4f levels that are left out, above all Pr's and Tb's, can really lie inside a wide gap, and make the real one narrower still."], "structure": {"origin_choice": 2, "cell": {"a": 10.755, "c": 19.102}, "sites": [["Tb", "8a", 0, 0.25, 0.375], ["Tb", "8b", 0, 0.25, 0.125], ["P", "16e", 0.0376, 0, 0.25], ["S", "32g", 0.0662, 0.0038, 0.839], ["S", "32g", 0.0884, 0.1134, 0.0031]], "relaxed_in": "r²SCAN", "starting_structure": "a measured one from the Crystallography Open Database"}, "values": {"filled_shells": {"Tb 5d": {"electrons_per_atom": 1.7, "centre_eV": null, "lower_mark_eV": null, "upper_mark_eV": -0.8}, "P 3p": {"electrons_per_atom": 2.8, "centre_eV": null, "lower_mark_eV": null, "upper_mark_eV": -3.9}, "S 3p": {"electrons_per_atom": 4.6, "centre_eV": -2.29, "lower_mark_eV": -5.6, "upper_mark_eV": -0.5}}, "shares_within_0.3_eV_of_the_valence_band_top_percent": {"S 3p": 94, "Tb 5d": 4, "the rest": 2}, "shares_within_0.3_eV_of_the_conduction_band_bottom_percent": {"Tb 5d": 48, "S 3p": 22, "P 3p": 2, "the rest": 27}, "shares_of_the_highest_filled_state_percent": {"S 3p": 97, "Tb 5d": 2, "the rest": 1}, "shares_of_the_lowest_empty_state_percent": {"Tb 5d": 49, "S 3p": 21, "P 3p": 2, "the rest": 28}}, "ground_state": {"method": "r²SCAN", "program": "our DFT code", "energy_above_hull_meV_per_atom": 0, "magnetic_order_without_4f_moments": "none"}, "notes_on_the_results": {"notes": ["Part of Tb 5d lies far down, among the s bands, which pull its lower mark down to −11.5 eV, and can pull its centre too, which comes out at −3.22 eV, so neither is given as a value.", "Part of P 3p lies far down, among the s bands, which pull its lower mark down to −12.8 eV, and can pull its centre too, which comes out at −7.60 eV, so neither is given as a value."]}, "run_times": {"this_property": ["Our DFT code, r²SCAN single point with density of states (48 atoms, 3×3×3 k-mesh, 6×6×6 k-mesh for the density of states): 87 s on 16 vCPUs (AMD EPYC)."]}}